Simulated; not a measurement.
{"formula": "RbAg3S2", "space_group": "C2/m", "property": "point defect", "of": {"defect": "V on Ag's site", "site": ["Ag", "4i", 0.4025, 0, 0.3493]}, "method": {"name": "HSE06 supercell at one k-point, with the atoms held where r²SCAN left them after a search in PBEsol, and corrected for its size", "program": "VASP 6.6.1, with our DFT code for the band gap and the permittivities, and pydefect 0.10.1 for the correction", "known_error": "Twelve levels of V to Ni in five semiconductors, none an oxide or halide, lay 0.2 eV too near the valence band on average and up to 0.75."}, "notes": ["Only the nearest neighbours are listed, so longer bonds may be left out.", "The remaining notes are on the crystal's structure and ground state.", "r²SCAN puts Cu's and Ag's filled d levels too high, so such a compound's gap is typically 0.6 to 1.1 eV too narrow, and can close."], "caution": "Some of these results are doubtful; see the notes after them.", "values": {"host_band_gap_eV": 1.15, "stable_charges": null, "transition_levels": [{"charges": "+2/+1", "above_valence_band_eV": null, "below_conduction_band_eV": null}, {"charges": "+1/0", "above_valence_band_eV": null, "below_conduction_band_eV": null}]}, "structure": {"cell": {"a": 16.073, "b": 4.298, "c": 8.858, "beta": 114.34}, "sites": [["Rb", "4i", 0.1329, 0, 0.0414], ["Ag", "4i", 0.0604, 0, 0.4054], ["Ag", "4i", 0.3111, 0, 0.5865], ["Ag", "4i", 0.4025, 0, 0.3493], ["S", "4i", 0.1967, 0, 0.704], ["S", "4i", 0.4805, 0, 0.773]], "relaxed_in": "r²SCAN", "starting_structure": "a calculated one from the Materials Project"}, "ground_state": {"method": "r²SCAN", "program": "our DFT code", "energy_above_hull_meV_per_atom": 9, "magnetic_order": "none"}, "notes_on_the_results": {"notes": ["Charges from +4 to +2 were calculated, in a supercell of 48 atoms whose images lie 9.8 Å apart. There, at one mean-value k-point, away from Γ, VASP relaxed 18 defect structures with PBEsol, and then, with r²SCAN, the best at each charge that the defect held. A relaxation stops, often at its first step in the second functional, once it is predicted to gain under 4 meV more in the first or 8 meV in the second, and that gain is counted. One that runs out of steps may have up to 50 meV left. The size correction (after Kumagai and Oba) uses a static permittivity of 10.2 to 16.2 by axis. Of two sites it is on the one that is lowest at a charge of +4, by 0.33 eV in PBEsol. Its other charges were started only there, and on another site its levels may differ.", "VASP then ran HSE06 on three of the defect's structures and on the perfect cell, with the atoms held. Those are the states that were stable in r²SCAN or might become so, with any other spin that lay lowest in PBEsol but that neither of the two could hold, and the hybrid hasn't tested any other charge. The valence-band top is the perfect cell's highest level, moved by r²SCAN's step from its k-point to the true top, and the gap of 1.1 eV is HSE06's by our DFT code.", "As the Fermi level rises through the gap, the defect's charge seems to go from +2 to +1, then 0. (+2/+1) isn't settled: at a charge of +1, a further electron may well be held like the one before it, but this method can't show by how much. (+1/0) isn't settled: at a charge of +1, a further electron may well be held like the one before it, but this method can't show by how much. It isn't known whether the defect can turn negative.", "Counting from the valence-band top, the study from r²SCAN's energies, in the same gap, has (+3/+2) at 0.03 eV; (+2/+1) not settled; (+1/0) not settled. Not all of that study's levels are settled.", "At a charge of +2, with two unpaired electrons and 93% of the atoms' spin on one V, it has 4 S at 2.34 Å and 3 Ag at 3.00 Å, where Ag had 3 S at 2.53 to 2.60 Å and 3 Ag at 2.94 to 3.02 Å, and lies 0.3 Å off the site, and one S atom has moved 0.9 Å towards the defect's site.", "It didn't settle on every site, so a lower one may have been missed. Where V has a partly filled d or f shell, its levels are less sure, since its structures and spins come from semilocal functionals, and a hybrid too can misplace such a shell.", "The remaining notes are on the crystal's structure and ground state.", "Another structure of this formula, one from OQMD in space group P-3m1, lies 6 meV per atom below the crystal."]}, "run_times": {"this_property": ["Our DFT code, r²SCAN single point (12 atoms, 36 k-points): 8 s on 4 vCPUs (AMD EPYC).", "Our DFT code, HSE06 single point with band energies (12 atoms, 60 k-points, bands at 3 k-points): 2.3 min on 16 vCPUs (AMD EPYC).", "Our DFT code, r²SCAN single point with band energies (12 atoms, 80 k-points, bands at 4 k-points): 14 s on 4 vCPUs (AMD EPYC).", "Our DFT code, r²SCAN DFPT Γ-point phonons, permittivity and Born charges with their ground state (12 atoms, 144 k-points, 576-point k-mesh for the density and further k-points of its own for the field's response): 3.9 min on 16 vCPUs (AMD EPYC).", "pydefect, finite-size charge corrections, 23 runs: 2 to 3 s each on 4 vCPUs, summing to 50 s.", "Its runs, timed or not, include those on the perfect crystal, and the semilocal search for the defect's structures."]}}